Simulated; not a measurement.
{"formula": "Cs3Mo2I9", "space_group": "P6_3/mmc", "property": "electronic permittivity and Born charges", "method": {"name": "HSE06 perturbation theory, with the ions held, on the structure from r²SCAN+U+rVV10 (U = 2.7 eV on Mo), in its magnetic order and averaged over that order's domains", "program": "dft", "known_error": "In our tests of HSE06 on 15 magnetic insulators, beside four in which it gave no value or didn't finish, the electronic permittivity was typically 6% from the measured one, and no crystal's mean error was much over 10%, except in two compounds of Eu, whose values were 20 and 51% too high, but no tested crystal had a moment on a 4d or 5d metal."}, "notes": ["The indices and the reflectance, at normal incidence, hold well below the gap and above the vibrations, and the polarisability is by Clausius and Mossotti's relation. A single permittivity is a mean over directions, and the single index and the reflectance follow from the mean electronic permittivity. The principal indices are listed lowest first, and the birefringence is their spread.", "Tensors have x along a and y in the plane of a and b, and a Born tensor is that of the atom at its site's listed position, with a row for each direction of the field. An element's sites are numbered in the structure's order.", "The structure's stability wasn't tested in HSE06.", "The values leave out spin–orbit coupling.", "The remaining notes are on the crystal's structure and ground state.", "r²SCAN+U+rVV10 can choose the wrong magnetic order, or give one to a crystal that really has none."], "caution": "The crystal's structure or ground state is in some doubt; see the notes after the results.", "structure": {"cell": {"a": 8.124, "c": 20.361}, "sites": [["Cs", "2b", 0, 0, 0.25], ["Cs", "4f", "1/3", "2/3", 0.0709], ["Mo", "4f", "1/3", "2/3", 0.663], ["I", "6h", 0.5035, 0.007, 0.25], ["I", "12k", 0.169, 0.338, 0.5872]], "relaxed_in": "r²SCAN+U+rVV10 (U = 2.7 eV on Mo)", "starting_structure": "a measured one from the Crystallography Open Database"}, "values": {"electronic_permittivity": 4.06, "refractive_index": 2.01, "principal_refractive_indices": [1.993, 1.993, 2.055], "birefringence": 0.062, "reflectance_below_the_gap": 0.113, "electronic_polarisability_Å3_per_formula_unit": 70.1, "electronic_permittivity_tensor": [[3.97, 0, 0], [0, 3.97, 0], [0, 0, 4.22]], "born_charges_e": [{"site": "Cs1", "mean": 1.33, "tensor": [[1.45, 0, 0], [0, 1.45, 0], [0, 0, 1.09]]}, {"site": "Cs2", "mean": 1.43, "tensor": [[1.38, 0, 0], [0, 1.38, 0], [0, 0, 1.54]]}, {"site": "Mo", "mean": 2.14, "tensor": [[1.92, 0, 0], [0, 1.92, 0], [0, 0, 2.58]]}, {"site": "I1", "mean": -0.95, "tensor": [[-0.32, 0, 0], [0, -1.43, 0], [0, 0, -1.11]]}, {"site": "I2", "mean": -0.93, "tensor": [[-0.56, 0, 0], [0, -1.24, -0.45], [0, -0.5, -1.0]]}]}, "ground_state": {"method": "r²SCAN+U+rVV10", "program": "dft", "energy_above_hull_meV_per_atom": 0, "magnetic_order": "antiferromagnetic"}, "notes_on_the_results": {"notes": ["The remaining notes are on the crystal's structure and ground state.", "A U works against bonds between atoms of Mo or W, and favours moments in their place. In this crystal, atoms of Mo or W have moments, and their polyhedra share edges or faces. Not all such neighbours really bond. But if these do, their moments, their couplings and the gap may be false, and a form with shorter bonds may be more stable.", "The ground state's band edges weren't searched for again with spin–orbit coupling, so its gap with that may be too wide.", "The gap in r²SCAN+U+rVV10 may be too narrow, but a U on Mo or W can also open a gap in a crystal that is really a metal."]}, "run_times": {"this_property": ["HSE06 single point (56 atoms, 4 k-points, spin-polarised): 8.9 min on 16 vCPUs (AMD EPYC).", "HSE06 DFPT permittivity and Born charges with their ground state (56 atoms, 4 k-points, further k-points of its own for the field's response, spin-polarised): 2.2 h on 32 vCPUs (Intel Xeon).", "Together these used 72 vCPU-hours."]}}